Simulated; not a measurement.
{"formula": "Sr2Cu3Zn5", "space_group": "P-4m2", "property": "plasma frequency and Fermi velocity", "method": {"name": "r²SCAN", "program": "Our DFT code and BoltzTraP2 26.3.1", "known_error": "In our tests on 28 metals, its plasma frequencies missed the measured ones by 13% in the median and were mostly too high, most of all in the magnets Fe and FeSn, at 1.7 and 2.6 times the measured."}, "notes": ["BoltzTraP2 interpolated the bands from 1768 irreducible k-points. The sums over the Fermi surface are at 300 K, without spin–orbit coupling. The plasma frequency is Drude's, unscreened. All electrons are taken to have one mean free path λ, which isn't calculated. Correlations that make electrons heavier are left out."], "values": {"plasma_frequency_eV": 5.27, "rms_fermi_velocity_1e5_m_per_s": 7.08, "resistivity_times_mean_free_path_1e-16_ohm_m2": 13.1, "lowest_plasma_frequency_eV": 4.18, "highest_plasma_frequency_eV": 5.73, "resistivity_times_mean_free_path_along_best_axis_1e-16_ohm_m2": 11.0, "resistivity_times_mean_free_path_along_worst_axis_1e-16_ohm_m2": 21.6}, "structure": {"cell": {"a": 4.308, "c": 10.249}, "sites": [["Sr", "2g", 0, 0.5, 0.2395], ["Cu", "1a", 0, 0, 0], ["Cu", "2g", 0, 0.5, 0.8823], ["Zn", "1b", 0.5, 0.5, 0], ["Zn", "1c", 0.5, 0.5, 0.5], ["Zn", "1d", 0, 0, 0.5], ["Zn", "2g", 0, 0.5, 0.6369]], "relaxed_in": "r²SCAN", "starting_structure": "a calculated one from the Alexandria database"}, "ground_state": {"method": "r²SCAN", "program": "our DFT code", "energy_above_hull_meV_per_atom": 68, "magnetic_order": "none"}, "repeats": [{"of": "a sum over the Fermi surface", "report": ["Fermi surface at 300 K, on the structure that our DFT code relaxed, by BoltzTraP2 on VASP's bands in r²SCAN without spin–orbit coupling.", "The plasma frequency is 5.70 eV in the ab plane and 4.15 along c, with a root mean square of 5.23. The root-mean-square velocity is 7.04 × 10⁵ m/s. On its own k-mesh and at 300 K, this sum has 0.40 states per eV and atom at the Fermi level.", "With one mean free path for all electrons, the resistivity times that path is 11.1 × 10⁻¹⁶ Ω m² in the ab plane and 21.8 along c, with a harmonic mean of 13.3.", "Each run chooses its own uniform k-mesh, which here has 8,100 points, so part of any difference from another run may be the mesh's."], "run_times": {"this_calculation": ["BoltzTraP2, band interpolation and Boltzmann transport, 4 runs (10 atoms, 9 bands): from 10 s (126 irreducible k-points) to 27 s (680 irreducible k-points) on 4 vCPUs, summing to 72 s."]}}], "notes_on_the_results": {"notes": ["The plasma frequency is 5.73 eV in the ab plane and 4.18 along c, with a root mean square of 5.27. On their own k-mesh, these sums have 0.40 states per eV and atom at the Fermi level.", "The resistivity times λ is 11.0 × 10⁻¹⁶ Ω m² in the ab plane and 21.6 along c, with a harmonic mean of 13.1."]}, "run_times": {"this_property": ["Our DFT code, r²SCAN single point with band energies (10 atoms, 256 k-points, bands at 50 k-points): 21 s on 4 vCPUs (AMD EPYC).", "Our DFT code, r²SCAN single point with band energies, 9 runs (10 atoms, 256 k-points): from 11 s (bands at 276 k-points) to 37 s (bands at 884 k-points) on 16 vCPUs, summing to 3.8 min.", "BoltzTraP2, band interpolation and Boltzmann transport, 5 runs (10 atoms, 9 bands): from 18 s (50 irreducible k-points) to 67 s (1,768 irreducible k-points) on 4 vCPUs (AMD EPYC), summing to 2.6 min.", "Together these used 72 vCPU-minutes."]}}